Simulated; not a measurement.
{"formula": "Y2Ga3Ge", "space_group": "Pmm2", "property": "Bader charges", "method": {"name": "r²SCAN, with Bader's analysis of the density", "program": "our DFT code", "known_error": "In our tests on over 100 crystals, our DFT code's and VASP's mean charges of an element differed by 0.01 e in the median, and by about 0.3 e at most, in perchlorates, where our DFT code's match a calculation with all the electrons."}, "notes": ["Sites are numbered by element in the order of the structure's list, and are given only where an element's atoms differ by 0.05 e or more.", "A Bader charge is not an oxidation state: in a salt it's usually smaller, and in an alloy it also counts how the atoms share the space.", "Our own script averages the atoms' charges, and gives any maximum of the density on a bond between two like atoms of a non-metal or metalloid to those atoms.", "Electrons between the atoms, as in an electride, count as an atom's unless the density has a maximum there."], "values": {"mean_charges_e": {"Y": 1.61, "Ga": -0.69, "Ge": -1.15}, "charges_of_unlike_sites_e": {"Ga1": -0.62, "Ga2": -0.77, "Ga3": -0.68}, "mean_basin_volumes_Å3": {"Y": 16.8, "Ga": 21.7, "Ge": 24.7}}, "structure": {"cell": {"a": 4.111, "b": 4.164, "c": 7.204}, "sites": [["Y", "1a", 0, 0, 0], ["Y", "1b", 0, 0.5, 0.4944], ["Ga", "1c", 0.5, 0, 0.3353], ["Ga", "1c", 0.5, 0, 0.6672], ["Ga", "1d", 0.5, 0.5, 0.8262], ["Ge", "1d", 0.5, 0.5, 0.1613]], "relaxed_in": "r²SCAN", "starting_structure": "a calculated one, made by putting other elements into a structure from the Materials Project or the Crystallography Open Database and relaxing it with the learned potential PET-OMat"}, "ground_state": {"method": "r²SCAN", "program": "our DFT code", "energy_above_hull_meV_per_atom": 0, "magnetic_order": "none"}, "run_times": {"this_property": ["Our DFT code, r²SCAN single point with Bader charges (6 atoms, 720 k-points): 34 s on 4 vCPUs (AMD EPYC)."]}}